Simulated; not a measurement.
{"formula": "Ca(AsF6)2", "space_group": "P-4m2", "property": "Raman spectrum", "method": {"name": "harmonic modes at Γ, from force constants by displacements in r²SCAN+rVV10, and Born charges and Raman tensors by perturbation theory in r²SCAN, with Placzek's formula for a powder's areas at 532 nm and 300 K, off resonance", "program": "The DFT code, with our own scripts for the modes, their symmetries and their areas", "known_error": "In our tests on 40 insulators, half of 110 measured Raman lines were met within 1.4%, and nine in ten within 7%; none of those crystals had an imaginary mode at Γ."}, "notes": ["Strongest means of largest area. Widths aren't calculated, and a narrow line may stand taller.", "A mode whose frequency is imaginary or zero has no Raman strength.", "Only a few kinds of bond are examined in naming a mode's motion, so it may also stretch others.", "A negative frequency is an imaginary one.", "Stability away from Γ wasn't calculated.", "The remaining notes are on the crystal's structure and ground state.", "The gap of a halide in r²SCAN+rVV10 is typically 25 to 35% too narrow, by our tests."], "caution": "Some of these results are doubtful; see the notes after them.", "structure": {"cell": {"a": 5.281, "c": 7.47}, "sites": [["Ca", "1a", 0, 0, 0], ["As", "2g", 0, 0.5, 0.2522], ["F", "2g", 0, 0.5, 0.0123], ["F", "2g", 0, 0.5, 0.4778], ["F", "8l", 0.2269, 0.2619, 0.2347]], "relaxed_in": "r²SCAN+rVV10", "starting_structure": "a calculated one from the Materials Project"}, "values": {"lines_allowed_by_symmetry": 27, "strongest_line_cm-1": null, "strongest_line_percent_of_area": null, "strongest_line_efficiency_1e-9_per_cm_per_sr": null, "total_efficiency_1e-9_per_cm_per_sr": null, "lines": [{"frequency_cm-1": -77, "symmetry": "E", "area_percent_of_strongest": null, "kinetic_energy_and_motion": "F 96%; turns AsF₆ groups"}, {"frequency_cm-1": -39, "symmetry": "B1", "area_percent_of_strongest": null, "kinetic_energy_and_motion": "F 100%; turns AsF₆ groups"}, {"frequency_cm-1": 65, "symmetry": "E", "area_percent_of_strongest": null, "kinetic_energy_and_motion": "F 51%, As 42%; shifts AsF₆ groups"}, {"frequency_cm-1": 91, "symmetry": "E", "area_percent_of_strongest": null, "kinetic_energy_and_motion": "F 95%; turns AsF₆ groups"}, {"frequency_cm-1": 106, "symmetry": "A1", "area_percent_of_strongest": null, "kinetic_energy_and_motion": "F 55%, As 45%; shifts AsF₆ groups"}, {"frequency_cm-1": 128, "symmetry": "E", "area_percent_of_strongest": null, "kinetic_energy_and_motion": "Ca 71%, F 27%"}, {"frequency_cm-1": 194, "symmetry": "B2", "area_percent_of_strongest": null, "kinetic_energy_and_motion": "Ca 90%"}, {"frequency_cm-1": 219, "symmetry": "E", "area_percent_of_strongest": null, "kinetic_energy_and_motion": "F 100%; bends AsF₆ groups"}, {"frequency_cm-1": 246, "symmetry": "B1", "area_percent_of_strongest": null, "kinetic_energy_and_motion": "F 100%; bends AsF₆ groups"}, {"frequency_cm-1": 257, "symmetry": "E", "area_percent_of_strongest": null, "kinetic_energy_and_motion": "F 99%; bends AsF₆ groups"}, {"frequency_cm-1": 354, "symmetry": "E", "area_percent_of_strongest": null, "kinetic_energy_and_motion": "F 96%; bends AsF₆ groups"}, {"frequency_cm-1": 367, "symmetry": "E", "area_percent_of_strongest": null, "kinetic_energy_and_motion": "F 90%; bends AsF₆ groups"}, {"frequency_cm-1": 371, "symmetry": "B2", "area_percent_of_strongest": null, "kinetic_energy_and_motion": "F 89%; bends AsF₆ groups"}, {"frequency_cm-1": 376, "symmetry": "A1", "area_percent_of_strongest": null, "kinetic_energy_and_motion": "F 95%; bends AsF₆ groups"}, {"frequency_cm-1": 382, "symmetry": "E", "area_percent_of_strongest": null, "kinetic_energy_and_motion": "F 76%, As 24%; bends AsF₆ groups"}, {"frequency_cm-1": 388, "symmetry": "B2", "area_percent_of_strongest": null, "kinetic_energy_and_motion": "F 79%, As 21%; bends AsF₆ groups"}, {"frequency_cm-1": 408, "symmetry": "E", "area_percent_of_strongest": null, "kinetic_energy_and_motion": "F 73%, As 25%; bends AsF₆ groups"}, {"frequency_cm-1": 413, "symmetry": "A1", "area_percent_of_strongest": null, "kinetic_energy_and_motion": "F 80%, As 20%; bends AsF₆ groups"}, {"frequency_cm-1": 539, "symmetry": "A1", "area_percent_of_strongest": null, "kinetic_energy_and_motion": "F 97%; stretches As–F antisymmetrically"}, {"frequency_cm-1": 571, "symmetry": "B1", "area_percent_of_strongest": null, "kinetic_energy_and_motion": "F 100%; stretches As–F antisymmetrically"}, {"frequency_cm-1": 582, "symmetry": "B2", "area_percent_of_strongest": null, "kinetic_energy_and_motion": "F 95%; stretches As–F antisymmetrically"}, {"frequency_cm-1": 667, "symmetry": "B2", "area_percent_of_strongest": null, "kinetic_energy_and_motion": "F 98%; stretches As–F"}, {"frequency_cm-1": 676, "symmetry": "A1", "area_percent_of_strongest": null, "kinetic_energy_and_motion": "F 98%; stretches As–F symmetrically"}, {"frequency_cm-1": 685, "symmetry": "E", "area_percent_of_strongest": null, "kinetic_energy_and_motion": "F 72%, As 27%; stretches As–F antisymmetrically"}, {"frequency_cm-1": 701, "symmetry": "E", "area_percent_of_strongest": null, "kinetic_energy_and_motion": "F 72%, As 28%; stretches As–F antisymmetrically"}, {"frequency_cm-1": 759, "symmetry": "B2", "area_percent_of_strongest": null, "kinetic_energy_and_motion": "F 78%, As 21%; stretches As–F antisymmetrically"}, {"frequency_cm-1": 770, "symmetry": "A1", "area_percent_of_strongest": null, "kinetic_energy_and_motion": "F 75%, As 25%; stretches As–F antisymmetrically"}], "optical_modes_by_where_symmetry_allows_them": {"Raman": "6A1 + 3B1", "Raman and infrared": "6B2 + 12E", "neither Raman nor infrared": "3A2"}, "mean_electronic_permittivity": 1.93}, "ground_state": {"method": "r²SCAN+rVV10", "program": "dft", "energy_above_hull_meV_per_atom": 42, "magnetic_order": "none"}, "notes_on_the_results": {"notes": ["By the unsettled areas, the line of largest area above 50 cm⁻¹, at 676 cm⁻¹ and of symmetry A1, has an efficiency of 53.9 × 10⁻⁹ per cm and steradian, and 56% of the area of all the transverse lines above 50 cm⁻¹. Together, they have 96.9 × 10⁻⁹ per cm and steradian.", "No strongest line or area counts as a value, since the structure is unstable as calculated.", "In the vibration at 676 cm⁻¹, with the largest move of an atom taken as 0.1 Å, the first-order changes of length include +0.02 to +0.11 Å for As–F (1.68 to 1.79 Å long, and changing most at 1.79).", "For the three strongest lines by the unsettled areas, the sites with at least 15% of the kinetic energy are: F3 (77%) and F1 (19%) in the A1 line at 676 cm⁻¹; F3 (54%) and F2 (28%) in the E line at 367 cm⁻¹; F2 (72%) and As (25%) in the A1 line at 770 cm⁻¹. An element's sites are numbered in the structure's order.", "An imaginary frequency means that in r²SCAN+rVV10 the crystal would distort along that vibration. Moving the atoms along the vibration at 77i cm⁻¹ would lower the space group to Pm or C2, or further, depending on how its components are combined.", "Polar modes are given at their transverse frequencies, with only the Raman area that is scattered within about 15 cm⁻¹ of those. Their longitudinal and oblique waves scatter at other frequencies, up to 793 cm⁻¹, and are left out of the lines, the total and the shares.", "An imaginary mode, A2 at 48i cm⁻¹, isn't Raman-active, and so isn't among the lines.", "The remaining notes are on the crystal's structure and ground state.", "The crystal lies 42 meV per atom above another structure of this formula, one built by analogy with a form of MnAs₂F₁₂, in space group I-42d."]}, "run_times": {"this_property": ["r²SCAN+rVV10 finite-difference Γ-point phonons with their ground state (15 atoms, 75 k-points): 53 s on 16 vCPUs (AMD EPYC).", "r²SCAN DFPT permittivity and Born charges with their ground state (15 atoms, 75 k-points, further k-points of its own for the field's response): 9 s on 16 vCPUs (AMD EPYC).", "r²SCAN DFPT Raman tensors and χ⁽²⁾ with their ground state (15 atoms, 3×3×3 k-mesh, 48-point k-mesh for the density and further k-points of its own for the field's response): 18 s on 16 vCPUs (AMD EPYC).", "Together these used 21 vCPU-minutes."]}}